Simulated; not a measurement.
{"formula": "FeRhNbO6", "space_group": "P4_2nm", "property": "effective masses", "method": {"name": "r²SCAN+U without spin–orbit coupling or phonons, as the bare bands' conductivity masses, averaged over each edge's carriers at 300 K", "program": "The DFT code and BoltzTraP2 26.3.1", "known_error": "Our tests don't cover masses that fail their checks, or that are from a gap under 0.1 eV."}, "notes": ["These masses can depend strongly on the U, and with the same U two codes differed by a quarter in one of our tests. Real carriers in such a crystal may hop as small polarons, which are left out.", "The remaining notes are on the crystal's structure and ground state.", "r²SCAN+U can choose the wrong magnetic order, or give one to a crystal that really has none."], "caution": "Some of these results are doubtful; see the notes after them.", "values": {"electron_mass_mₑ": null, "hole_mass_mₑ": null}, "structure": {"cell": {"a": 4.637, "c": 9.157}, "sites": [["Fe", "2a", 0, 0, 0], ["Rh", "2a", 0, 0, 0.3327], ["Nb", "2a", 0, 0, 0.6627], ["O", "4c", 0.1971, 0.1971, 0.1688], ["O", "4c", 0.1974, 0.1974, 0.502], ["O", "4c", 0.201, 0.201, 0.8291]], "relaxed_in": "r²SCAN+U (U = 2.5 eV on Fe)", "starting_structure": "a calculated one from the Alexandria database"}, "ground_state": {"method": "r²SCAN+U", "program": "dft", "energy_above_hull_meV_per_atom": 88, "magnetic_order": "antiferromagnetic", "kind_of_order_is_decided_in_this_method": false}, "notes_on_the_results": {"notes": ["Carrier masses, by BoltzTraP2 on the DFT code's bands in r²SCAN+U without spin–orbit coupling, whose gap is 0.08 eV. They are averaged over the carriers in all of a band edge's valleys at 300 K, with one relaxation time. The figures in these notes are only a guide, and aren't given as values.", "Electrons: 5.26 mₑ in the ab plane and 32.2 along c, with a harmonic mean of 7.30. Their density-of-states mass, with all bands and valleys, is 9.65 mₑ. At the edge's own wavevector, the next band of its spin lies 0.10 eV higher. Among the states within 0.1 eV of the edge, that vertical distance falls to zero.", "Holes: 1.81 mₑ in the ab plane and 5.95 along c, with a harmonic mean of 2.35. Their density-of-states mass, with all bands and valleys, is 3.44 mₑ. Two bands of one spin meet at the edge.", "The magnetic cell is twice as large as the crystal's primitive cell. That folds the bands, so the next band can be the same one, brought from another wavevector.", "With a gap under 0.1 eV the masses are unsure, since a slight error in the levels could close it, or change a light mass greatly.", "The remaining notes are on the crystal's structure and ground state.", "The magnetic order is undecided, since the lowest states are too close to rank with confidence.", "The crystal has moments on Rh, which has no U, and in our tests on such compounds so narrow a gap in r²SCAN+U was typically a seventh of HSE06's.", "The ground state leaves out spin–orbit coupling, which is strong on Rh, and can change or remove the moments, and with them the order and any gap."]}, "run_times": {"this_property": ["r²SCAN+U single point with band energies, 7 runs (36 atoms, 256 k-points, spin-polarised): from 45 s (bands at 1 k-point) to 8.0 min (bands at 320 k-points) on 16 vCPUs (AMD EPYC), summing to 22 min.", "BoltzTraP2, band interpolation and Boltzmann transport (36 atoms, 10 bands, 194 irreducible k-points): 10 s on 4 vCPUs (AMD EPYC).", "Together these used 5.9 vCPU-hours."]}}